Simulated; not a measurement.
{"formula": "TbTe", "space_group": "Fm-3m", "property": "orbital make-up of the electronic states", "method": {"name": "r²SCAN+rVV10, with Löwdin's projections of the states", "program": "our DFT code", "known_error": "In our tests on 61 crystals, our DFT code and VASP agreed within 0.05 eV on a centre and 1 point on a share nine times in ten, but another choice of orbitals often changes a share by 10 to 60% of itself, and typically moves a centre by 0.1 eV, or by 0.3 for an early metal's d and 0.7 for a metal's p."}, "notes": ["Our DFT code projects the states on free atoms' orbitals, made orthogonal by Löwdin's method, and our own script averages over energy, so counts and shares are approximate.", "A shell's centre is the mean energy of the middle 80% of its filled states, over all its element's atoms, and its marks are the means around their 10% and 90% points. Its count includes its share of the bonds, so a formally empty shell has one too.", "Energies are from the Fermi level, and states are counted down to −17 eV. A shell may have gaps between its marks, so its centre is a mean and needn't be a level. Weight in a distant band can pull a mark far out, and the centre too.", "Densities of states are of both spins, and are converged to about 5%, except beside narrow peaks and in dips. Those at the Fermi level are averaged over about 0.1 eV, so beside a steep edge they take in its tail.", "The rest of the states lies in shells that aren't named, such as most elements' outer s, or in no orbital, as between the atoms. Most metals' empty p shells aren't projected on, so their neighbours' counts and shares take in part of that weight.", "The d shell of Tb is wide enough to take in part of the neighbours' states, so its weight in the filled states and at the Fermi level can be too high.", "These states are calculated without spin–orbit coupling, which would split Te 5p.", "The remaining notes are on the crystal's structure and ground state.", "A real form can lie above another if it is made at high pressure or temperature. DFT can also misrank two forms, as r²SCAN puts rutile above anatase, and hcp Co above bcc.", "Tb is calculated as trivalent, with its 4f electrons held in the core, so their moment and levels are left out. Its PAW file is pslibrary's, regenerated with an added f projector that was set by agreement with VASP.", "The ground state's values with spin–orbit coupling are our DFT code's without it, plus the changes that VASP finds in r²SCAN, since our DFT code can't add it with our PAW files that hold 4f electrons in the core."], "caution": "The crystal's structure or ground state is in some doubt; see the notes after the results.", "structure": {"cell": {"a": 6.136}, "sites": [["Tb", "4a", 0, 0, 0], ["Te", "4b", 0.5, 0.5, 0.5]], "relaxed_in": "r²SCAN+rVV10", "starting_structure": "a measured one from the Crystallography Open Database"}, "values": {"filled_shells": {"Tb 5d": {"electrons_per_atom": 2.3, "centre_eV": null, "lower_mark_eV": null, "upper_mark_eV": -0.3}, "Te 5s": {"electrons_per_atom": 1.6, "centre_eV": -12.99, "lower_mark_eV": -13.4, "upper_mark_eV": -12.7}, "Te 5p": {"electrons_per_atom": 4.4, "centre_eV": -4.69, "lower_mark_eV": -6.0, "upper_mark_eV": -3.6}}, "states_at_the_fermi_level_per_eV_per_atom": 0.53, "mean_states_per_eV_per_atom_in_ranges_from_the_fermi_level": {"−1.5 to 0 eV": 0.31, "−0.3 to 0 eV": 0.5, "0 to 0.3 eV": 0.57, "0 to 1.5 eV": 0.84}, "shares_at_the_fermi_level_percent": {"Tb 5d": 83, "Te 5p": 8, "Te 5s": 1, "the rest": 9}, "states_at_the_fermi_level_per_eV_per_atom_of_its_element": {"Tb 5d": 0.88, "Te 5s": 0.01, "Te 5p": 0.082}}, "ground_state": {"method": "r²SCAN+rVV10", "program": "our DFT code", "energy_above_hull_meV_per_atom": 33, "magnetic_order_without_4f_moments": "none"}, "notes_on_the_results": {"notes": ["Part of Tb 5d lies far down, among the s bands, which pull its lower mark down to −9.4 eV, and can pull its centre too, which comes out at −3.45 eV, so neither is given as a value.", "Within 1.5 eV of the Fermi level the density of states, per eV and atom and averaged over about 0.1 eV, is highest (1.39) at the upper end of that range. Within 1.5 eV of the Fermi level it is lowest (0.12) at the lower end of that range.", "The remaining notes are on the crystal's structure and ground state.", "The crystal lies 33 meV per atom above another structure of this formula, one from OQMD in space group P6_3/mmc."]}, "run_times": {"this_property": ["Our DFT code, r²SCAN+rVV10 single point with density of states (2 atoms, 10×10×10 k-mesh, 19×19×19 k-mesh for the density of states): 7 s on 4 vCPUs (AMD EPYC)."]}}